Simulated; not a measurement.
{"formula": "La2CoGe2", "space_group": "C2/m", "property": "relaxed structure and formation energy", "method": {"name": "r²SCAN", "program": "dft", "known_error": "On magnetic metals in our tests, it missed measured formation enthalpies by 0.08 eV per atom and volumes by 2% on average. Its competing phases and elements may have used any of our builds. Put on one zero, their energies agreed within 0.13 meV per atom in nine of ten, but about one magnetic run in fifty ended in another state."}, "notes": ["A learned potential took the relaxation's first steps, and DFT finished it. No distortion of lower symmetry was looked for, except any that an order of spins or orbitals brings, so the crystal may be unstable against one.", "The hull is built from a list of measured and predicted phases of these elements, in the same method. Most of those were relaxed by a learned potential and then loosely by DFT, which in a few left the potential's cell as it was.", "In our tests the cohesive energies of 22 transition metals missed by 0.4 eV per atom on average, and a compound carries its elements' errors in proportion.", "A label such as La1 counts that element's sites, in the structure's order.", "The formation energy is relative to double hcp La, ferromagnetic fcc Co (lower in r²SCAN than its usual form) and diamond Ge.", "r²SCAN puts the magnetic metals Cr, Fe and Co too low in energy beside many of their compounds, so one that has been made can seem unstable, most of all where that element is among its competing phases. In our tests, the formation energies of CoSb, Co₂P, Zr₂Co, HfCo₂, FeGe, FeSi and Cr₃Si lay about 0.1 to 0.2 eV per atom above measured ones, but those of Pt's alloys with Cr or Fe (CrPt₃, FePt, FePt₃ and Fe₃Pt) lay about as far below.", "A non-collinear magnetic order, of which none was calculated, may be lower.", "r²SCAN can give a metal moments that are too large, or that the real one lacks, and can choose the wrong order."], "caution": "Some of these results are doubtful; see the notes after them.", "structure": {"cell": {"a": 11.271, "b": 4.337, "c": 11.088, "beta": 118.93}, "sites": [["La", "4i", 0.1067, 0, 0.402], ["La", "4i", 0.2987, 0, 0.8557], ["Co", "4i", 0.4548, 0, 0.1991], ["Ge", "4i", 0.0485, 0, 0.915], ["Ge", "4i", 0.3911, 0, 0.3797]], "relaxed_in": "r²SCAN", "before_relaxation": {"source": "a calculated one from the Alexandria database", "space_group": "C2/m", "cell": {"a": 11.234, "b": 4.206, "c": 11.162, "beta": 117.58}, "sites": [["La", "4i", 0.1012, 0, 0.3931], ["La", "4i", 0.2928, 0, 0.858], ["Co", "4i", 0.4519, 0, 0.1978], ["Ge", "4i", 0.0428, 0, 0.9108], ["Ge", "4i", 0.3873, 0, 0.3789]]}}, "values": {"formation_energy_eV_per_atom": -0.696, "energy_above_hull_meV_per_atom": 64, "cohesive_energy_eV_per_atom": 4.77, "band_gap_eV": 0.0, "states_at_fermi_level_per_eV_per_atom": 0.18, "unenhanced_sommerfeld_coefficient_mJ_per_K2_per_mol_of_atoms": 0.42, "density_g_per_cm3": 6.75, "volume_Å3_per_atom": 23.72, "magnetic_order": "antiferromagnetic", "kind_of_order_is_decided_in_this_method": true, "net_moment_μB_per_formula_unit": 0.0, "dimensions_of_bonding": 3, "is_polar": false, "nearest_neighbours_Å": {"Co–Ge": 2.43, "La–Co": 2.99}, "neighbours": {"La1": "2 Co at 2.99 Å, 6 Ge at 3.08 to 3.33 Å and 6 La at 3.61 to 4.12 Å", "La2": "4 Co (1 at 3.12, 1 at 3.33 and 2 at 3.40 Å) and 7 Ge at 3.15 to 3.36 Å", "Co": "3 Ge (1 at 2.43 and 2 at 2.50 Å) and 6 La at 2.99 to 3.40 Å", "Ge1": "2 Co at 2.50 Å, 1 Ge at 2.60 Å and 6 La at 3.08 to 3.36 Å", "Ge2": "1 Co at 2.43 Å, 1 Ge at 2.61 Å (Co–Ge–Ge 110°) and 7 La at 3.18 to 3.33 Å"}, "lowest_mixture_of_other_formulas": [{"formula": "La4Ge3", "space_group": "I-43d", "share_of_atoms": 0.56, "formation_energy_eV_per_atom": -0.974, "structure_is_by_analogy": true}, {"formula": "LaCo2Ge2", "space_group": "I4/mmm", "share_of_atoms": 0.4, "formation_energy_eV_per_atom": -0.537, "structure_is_from": "the Materials Project"}, {"formula": "Co", "share_of_atoms": 0.04}], "energy_above_that_mixture_meV_per_atom": 64}, "notes_on_the_results": {"notes": ["The states at the Fermi level are averaged over about 0.1 eV. Its bands overlap so little that this average may be what gives it most of them, so they and the Sommerfeld coefficient are only rough.", "Another structure of this formula, one built by analogy in space group C2/m too but with its atoms arranged differently, lies 6 meV per atom above the crystal.", "In its magnetic order, a distortion shifts atoms by up to 0.01 Å, which is averaged out in the structure that is given.", "It has no gap, as the valence and conduction bands overlap, by at least 0.03 eV."]}, "run_times": {"relaxation_and_ground_state": ["The learned potential PET-OMat, first guess at the structure, which DFT may not use (10 atoms): 14 s on 4 vCPUs (AMD EPYC).", "r²SCAN single point, 2 runs (10 atoms): 21 s (128 k-points, light settings) and 33 s (40 k-points, spin-polarised) on 4 vCPUs (Intel Xeon).", "r²SCAN single point, 19 runs (spin-polarised): from 9 s (10 atoms, 162 k-points, light settings) to 2.2 min (20 atoms, 240 k-points) on 16 vCPUs, summing to 9.2 min.", "r²SCAN relaxation, 3 runs (spin-polarised, 6 steps): from 39 s (10 atoms, 200 k-points) to 1.7 min (20 atoms, 96 k-points) on 16 vCPUs (Intel Xeon), summing to 3.3 min.", "r²SCAN single point with band energies, 3 runs (20 atoms, 240 k-points, spin-polarised): from 2.3 min (bands at 30 k-points) to 5.4 min (bands at 280 k-points) on 16 vCPUs (Intel Xeon), summing to 11 min.", "Together these used 6.2 vCPU-hours."]}}